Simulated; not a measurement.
{"formula": "HfNiB3", "space_group": "Cmcm", "property": "orbital make-up of the electronic states", "method": {"name": "r²SCAN, with Löwdin's projections of the states", "program": "our DFT code", "known_error": "In our tests on 61 crystals, our DFT code and VASP agreed within 0.05 eV on a centre and 1 point on a share nine times in ten, but another choice of orbitals often changes a share by 10 to 60% of itself, and typically moves a centre by 0.1 eV, or by 0.3 for an early metal's d and 0.7 for a metal's p."}, "notes": ["Our DFT code projects the states on free atoms' orbitals, made orthogonal by Löwdin's method, and our own script averages over energy, so counts and shares are approximate.", "A shell's centre is the mean energy of the middle 80% of its filled states, over all its element's atoms, and its marks are the means around their 10% and 90% points. Its count includes its share of the bonds, so a formally empty shell has one too.", "Energies are from the Fermi level, and states are counted down to −12 eV, or −17 for Hf 5d and B 2p. A shell may have gaps between its marks, so its centre is a mean and needn't be a level. Weight in a distant band can pull a mark far out, and the centre too.", "Densities of states are of both spins, and are converged to about 5%, except beside narrow peaks and in dips. Those at the Fermi level are averaged over about 0.1 eV, so beside a steep edge they take in its tail.", "The rest of the states lies in shells that aren't named, such as most elements' outer s, or in no orbital, as between the atoms. Most metals' empty p shells aren't projected on, so their neighbours' counts and shares take in part of that weight.", "These states are calculated without spin–orbit coupling, which would split Hf 5d."], "caution": "The crystal's structure or ground state is in some doubt; see the notes after the results.", "structure": {"cell": {"a": 3.347, "b": 17.904, "c": 3.09}, "sites": [["Hf", "4c", 0, 0.0778, 0.25], ["Ni", "4c", 0, 0.7922, 0.25], ["B", "4c", 0, 0.3705, 0.25], ["B", "4c", 0, 0.475, 0.25], ["B", "4c", 0, 0.6787, 0.25]], "relaxed_in": "r²SCAN", "starting_structure": "a calculated one from the Alexandria database"}, "values": {"filled_shells": {"Hf 5d": {"electrons_per_atom": 3.1, "centre_eV": -4.41, "lower_mark_eV": -10.2, "upper_mark_eV": -1.1}, "Ni 3d": {"electrons_per_atom": 8.7, "centre_eV": -2.69, "lower_mark_eV": -4.7, "upper_mark_eV": -1.2}, "B 2p": {"electrons_per_atom": 2.6, "centre_eV": -5.11, "lower_mark_eV": -9.7, "upper_mark_eV": -2.1}}, "states_at_the_fermi_level_per_eV_per_atom": 0.27, "mean_states_per_eV_per_atom_in_ranges_from_the_fermi_level": {"−1.5 to 0 eV": 0.3, "−0.3 to 0 eV": 0.36, "0 to 0.3 eV": 0.31, "0 to 1.5 eV": 0.27}, "shares_at_the_fermi_level_percent": {"Ni 3d": 40, "B 2p": 28, "Hf 5d": 27, "the rest": 5}, "states_at_the_fermi_level_per_eV_per_atom_of_its_element": {"Hf 5d": 0.36, "Ni 3d": 0.54, "B 2p": 0.13}}, "ground_state": {"method": "r²SCAN", "program": "our DFT code", "energy_above_hull_meV_per_atom": 97, "magnetic_order": "antiferromagnetic", "kind_of_order_is_decided_in_this_method": false}, "notes_on_the_results": {"notes": ["Within 1.5 eV of the Fermi level the density of states, per eV and atom and averaged over about 0.1 eV, is highest (0.67) at −1.40 eV. Within 1.5 eV of the Fermi level it is lowest (0.13) at −0.75 eV.", "The remaining notes are on the crystal's structure and ground state.", "The magnetic order is undecided, since the lowest states are too close to rank with confidence. DFT often gives a metal weak moments that the real one lacks, so this one's may not be real."]}, "run_times": {"this_property": ["Our DFT code, r²SCAN single point with density of states (20 atoms, 396 k-points, 1,680-point k-mesh for the density of states, spin-polarised): 2.0 min on 16 vCPUs (AMD EPYC)."]}}